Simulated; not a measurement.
{"formula": "MgInSn3", "space_group": "Ama2", "property": "plasma frequency and Fermi velocity", "method": {"name": "r²SCAN", "program": "The DFT code and BoltzTraP2 26.3.1", "known_error": "In our tests on 28 metals, its plasma frequencies missed the measured ones by 13% in the median and were mostly too high, most of all in the magnets Fe and FeSn, at 1.7 and 2.6 times the measured."}, "notes": ["BoltzTraP2 interpolated the bands from 321 irreducible k-points. The sums over the Fermi surface are at 300 K, without spin–orbit coupling. The plasma frequency is Drude's, unscreened. All electrons are taken to have one mean free path λ, which isn't calculated. Correlations that make electrons heavier are left out.", "The remaining notes are on the crystal's structure and ground state.", "r²SCAN puts grey tin, the reference for Sn, about 0.1 eV per atom too far below white tin, the metal (against the real difference in Mehl et al., arXiv:2010.07168). So a metal's formation energy can be about 0.1 eV too high for each Sn atom, as our fit to measured intermetallics also finds, with a wide scatter. That changes its energy above the hull only where elemental Sn is a competing phase."], "values": {"plasma_frequency_eV": 3.05, "rms_fermi_velocity_1e5_m_per_s": 5.37, "resistivity_times_mean_free_path_1e-16_ohm_m2": 30.7, "lowest_plasma_frequency_eV": 1.96, "highest_plasma_frequency_eV": 4.06, "resistivity_times_mean_free_path_along_best_axis_1e-16_ohm_m2": 18.5, "resistivity_times_mean_free_path_along_worst_axis_1e-16_ohm_m2": 67.7}, "structure": {"cell": {"a": 12.591, "b": 8.047, "c": 5.707}, "sites": [["Mg", "4a", 0, 0, 0], ["In", "4b", 0.25, 0.1248, 0.1717], ["Sn", "4b", 0.25, 0.485, 0.2071], ["Sn", "8c", 0.0639, 0.1505, 0.4914]], "relaxed_in": "r²SCAN", "starting_structure": "a calculated one from the Alexandria database"}, "ground_state": {"method": "r²SCAN", "program": "dft", "energy_above_hull_meV_per_atom": 117, "magnetic_order": "none"}, "notes_on_the_results": {"notes": ["The plasma frequency is 4.06 eV along c, 2.75 along a and 1.96 along b, with a root mean square of 3.05. On their own k-mesh, these sums have 0.36 states per eV and atom at the Fermi level.", "The resistivity times λ is 18.5 × 10⁻¹⁶ Ω m² along c, 34.6 along a and 67.7 along b, with a harmonic mean of 30.7."]}, "run_times": {"this_property": ["r²SCAN single point with band energies, 5 runs (10 atoms, 192 k-points): from 22 s (bands at 59 k-points) to 75 s (bands at 320 k-points) on 16 vCPUs (Intel Xeon), summing to 3.8 min.", "BoltzTraP2, band interpolation and Boltzmann transport, 3 runs (10 atoms, 5 bands): from 3 s (59 irreducible k-points) to 5 s (321 irreducible k-points) on 4 vCPUs (AMD EPYC), summing to 12 s.", "Together these used 62 vCPU-minutes."]}}